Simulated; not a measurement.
{"formula": "Al2AsP", "space_group": "I-42d", "property": "quasiparticle band gap", "method": {"name": "G₀W₀ from r²SCAN, without phonons or spin–orbit coupling, but for the values that name the coupling", "program": "dft", "known_error": "In our tests on 44 semiconductors without heavy atoms, none an oxide, G₀W₀ from r²SCAN missed the measured band gap by 0.15 eV on average, and was more often too wide."}, "notes": ["For the gap with spin–orbit coupling, each band edge is moved as the coupling moves it in r²SCAN.", "The DFT code gives the quasiparticle levels, and our own scripts extrapolate them in plane waves and k-points and interpolate them onto a denser mesh of k-points.", "Coordinates of k are in the reciprocal axes of the conventional cell."], "caution": "Some of these results are doubtful; see the notes after them.", "values": {"band_gap_eV": 2.52, "gap_type": "direct, or nearly so", "valence_top_at": "Γ", "conduction_bottom_at": "Γ", "least_direct_gap_eV": 2.52, "numerical_error_eV": 0.06, "quasiparticle_weight_at_valence_top": 0.78, "quasiparticle_weight_at_conduction_bottom": 0.8, "gap_between_the_same_states_in_r²SCAN_eV": 1.84, "gap_between_the_same_states_with_bare_exchange_eV": 7.1, "band_gap_with_spin_orbit_eV": 2.47, "least_direct_gap_with_spin_orbit_eV": 2.47}, "structure": {"cell": {"a": 5.578, "c": 11.148}, "sites": [["Al", "8d", 0.2611, 0.25, 0.125], ["As", "4a", 0, 0, 0], ["P", "4b", 0, 0, 0.5]], "relaxed_in": "r²SCAN", "starting_structure": "a calculated one from the Alexandria database"}, "ground_state": {"method": "r²SCAN", "program": "dft", "energy_above_hull_meV_per_atom": 3, "band_gap_eV": 1.84, "magnetic_order": "none"}, "notes_on_the_results": {"notes": ["Other k-points, in another valley or along a flat band, lie so near an edge in energy that whether the gap is direct is too close to tell. Taken at face value, the conduction band is about as high at the zone-boundary point k = (0, 0, 1) as at Γ.", "On 64 k-points, with the screening and the empty bands cut off at 100 eV, G₀W₀'s gap is an unconverged 2.30 eV. Extrapolating the mesh, from 32 and 64 points, changes that by 0.00 eV. Extrapolating the basis, by runs with harder PAW files and cutoffs of up to 260 eV on a coarser mesh, and by a remainder that is fitted to higher cutoffs in small cells, changes it by +0.21 eV. The numerical error is about ±0.06 eV, mostly from the basis."]}, "run_times": {"this_property": ["G₀W₀@r²SCAN quasiparticle energies with their ground state, 7 runs (8 atoms): from 10 s (4 k-points, 420 bands, 100 eV screening cutoff) to 82 s (4 k-points, 1,693 bands, 260 eV screening cutoff) on 4 vCPUs, summing to 4.1 min.", "r²SCAN single point with band energies, 2 runs (8 atoms, 75 k-points): 8 s (bands at 5 k-points) and 8 s (bands at 3 k-points) on 4 vCPUs (Intel Xeon).", "r²SCAN+SOC single point with band energies (8 atoms, 75 k-points, with a search for the band edges over many further k-points): 7 s on 16 vCPUs (AMD EPYC).", "Together these used 19 vCPU-minutes."]}}